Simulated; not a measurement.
{"formula": "Zr2OsPtSb2", "space_group": "I-42d", "property": "Mössbauer parameters", "of": {"nucleus": "189Os"}, "method": {"name": "r²SCAN", "program": "dft", "known_error": "These runs use's own PAW data, which differ from the ground state's."}, "notes": ["The parameters are for atoms at rest. Velocities are for the γ ray of 36.2 keV. The coupling is eQVzz, for the ground level's tabulated quadrupole moment Q of +860 mb (Stone, IAEA, INDC(NDS)-0833, 2021).", "The isomer shift is against a source of ¹⁸⁹Ir, from the density at the nucleus by a straight line that is fitted to the measured shifts of 5 sites. So few sites, none of them in an alloy, make the known error itself unsure, and three of them are complex ions, which we calculated in salts of our own choice. We haven't compared this nucleus's calculated couplings with measured ones.", "Spin–orbit coupling is left out, which can move the gradients at and beside Os, Pt and Sb. In our tests it moved some heavy elements' by next to nothing, and Bi's in Bi₂Se₃ by over half.", "The remaining notes are on the crystal's structure and ground state.", "The gap in r²SCAN is typically 20 to 30% too narrow, by our tests."], "structure": {"cell": {"a": 6.363, "c": 12.701}, "sites": [["Zr", "8d", 0.249, 0.25, 0.125], ["Os", "4a", 0, 0, 0], ["Pt", "4b", 0, 0, 0.5], ["Sb", "8d", 0.7603, 0.25, 0.125]], "relaxed_in": "r²SCAN", "starting_structure": "a calculated one from the Open Quantum Materials Database"}, "values": {"sites": {"Os": {"isomer_shift_mm_per_s": 0.11, "quadrupole_coupling_mm_per_s": 0.79, "Vzz_1e21_V_per_m2": 1.11, "asymmetry": 0, "Vzz_axis": "along c"}}}, "ground_state": {"method": "r²SCAN", "program": "dft", "energy_above_hull_meV_per_atom": 0, "magnetic_order": "none"}, "notes_on_the_results": {"notes": ["By Löwdin's projections in the DFT code, Os's d orbitals hold 7.32 electrons, and dxy + dx²−y² − (dxz + dyz)/2 − dz² is +0.02, with z along the axis of Vzz. These counts move charge from anions to cations, so they compare only between sites with like neighbours, and to about 0.03 electron. A positive imbalance makes Vzz more positive, but uneven p orbitals, which aren't counted, often outweigh it."]}, "run_times": {"this_property": ["r²SCAN single point with electric field gradients (12 atoms, 147 k-points): 27 s on 4 vCPUs (Intel Xeon).", "r²SCAN single point (12 atoms, 147 k-points): 27 s on 4 vCPUs (AMD EPYC).", "Together these used 3.6 vCPU-minutes."]}}